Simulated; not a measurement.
{"property": "adsorption energy", "adsorbate": "CF2", "adsorbate_name": "difluorocarbene", "adsorbate_formula": "CF2", "surface": "α-cristobalite SiO₂(101) with 4.9 single silanols per nm²", "series": ["Adsorption of CFx on α-cristobalite SiO₂(101) with 4.9 single silanols per nm², changing the number of F", "Adsorption of CF2 on hydroxylated crystalline oxides, changing the oxide", "Adsorption of CF2 on hydroxylated SiO₂, changing its form and face", "Adsorption of CF2 on the metals, nitrides and oxides that meet in selective deposition, changing the surface", "Adsorption of CF2 on α-cristobalite SiO₂(101), changing how the surface is ended"], "definition": "The energy of the slab with one adsorbate, less those of the relaxed clean slab and the free adsorbate, so that a negative one means binding. It has no zero-point, thermal or spin–orbit term.", "method": "Plane-wave PAW DFT, with a dipole correction and Gaussian smearing of 0.01 eV, extrapolated to none. r²SCAN+rVV10 relaxed the slabs at a cutoff of 570 eV with the Γ point. rev-vdW-DF2, RPBE-D3, HSE06-D3 and ωB97M-V are self-consistent single points on those structures, at 510 eV (570 for ωB97M-V). D3 is the dftd3 library's, with zero damping for RPBE and Becke–Johnson damping for HSE06. The free adsorbate is in a box, at Γ. The DFT code's cutoffs are the middle of a smooth edge, and its single points have its search for lower electronic states. The slab's runs have no spin, and that with the adsorbate was tested for a magnetic state.", "slab": "The slab was cut from the bulk crystal, with two sheets of tetrahedra. Its lowest layers are held at the bulk's places, and their cut bonds are capped with H. Its top was annealed with the learned potential PET-MAD-S 1.6, and r²SCAN+rVV10 then chose among several forms. Its cell has 64 O, 32 Si and 16 H, and one adsorbate on one side, which is 0.61 per nm².", "search": "The learned potential PET-MAD with D3 proposed poses from 80 starts and 24 further moves, and a second search proposed other sites for a product. DFT took a few steps in 12 trials, and went on to relax 5. The search was for the whole molecule, and didn't look for its reactions, whose products may lie much lower. Starts were put in contact, so a barrier may lie between the gas and a structure here.", "known_errors": "Against 14 measured energies of small molecules on hydroxylated silica, r²SCAN+rVV10 failed our check. It missed them by 0.51 eV on average (95% of their mean), mostly binding too strongly, and changes between like cases by 0.30 eV (326%). The other methods' errors in the energies were 83% in rev-vdW-DF2, 78% in RPBE-D3, 101% in HSE06-D3 and 93% in ωB97M-V. All but one of those cases set a powder against the best site of a small patch of glass, which has deep hollows and strained Si. They leave out additions across a Si–O bond, by a rule made after the first results. On quartz, the one crystal, r²SCAN+rVV10's error was 5%. None of those adsorbates had F. In 76 adsorptions of molecules on silicon and, less often, its oxide and nitride, mostly weak ones, the mean differences from our values corrected to CCSD(T) were 8% (0.05 eV) for r²SCAN+rVV10, 10% for rev-vdW-DF2, 12% for ωB97M-V, 15% for RPBE-D3 and 17% for HSE06-D3. In 70 random cases, two searches that were at least as thorough as this one differed by over 0.05 eV in five (by up to 1.2 eV, or about 50%), and in a sixth only one of them found a minimum with the molecule whole. So a lower structure is missed in a few per cent or more. In 25 cases, 1.3 to 2 times the area moved the energy by 0.02 eV on average (1%), and 0.19 at most. In 27 cases on nine crystalline faces, a slab half as thick again moved it by 0.01 eV on average (1%) and 0.08 at most, but on rutile TiO₂(110) the thickness moved it by up to 0.3 eV (12%).", "adsorption_energy_eV": {"r²SCAN+rVV10": -0.41, "rev-vdW-DF2": -0.35, "RPBE-D3": -0.27, "HSE06-D3": -0.37, "ωB97M-V": -0.35}, "agreement": "The 5 functionals agree on the sign. They span 0.14 eV, or 34% of r²SCAN+rVV10's value.", "lower_product_from_another_start": {"about": "So in r²SCAN+rVV10 the whole adsorbate is at best metastable. The barrier to this wasn't calculated and may be high, and other products may lie lower.", "binding": "It has become CHF2O (with OH from the slab, bonded to the surface's Si). Within the slab 1 Si–O bond opened.", "energy_from_the_same_zero_eV": {"r²SCAN+rVV10": -1.65, "rev-vdW-DF2": -1.56, "RPBE-D3": -1.33, "HSE06-D3": -1.66, "ωB97M-V": -1.39}}, "in_r²SCAN+rVV10": {"geometry": {"about": "A bond here is a distance within 0.4 Å of the sum of two covalent radii, or 0.3 Å with H.", "binding": "No atom of it is within bonding distance of the surface, and it has no ordinary hydrogen bond.", "pair_that_comes_nearest_to_a_bond_ang": {"adsorbate C to surface H": 2.02}, "height_of_its_lowest_F_over_the_outermost_O_ang": 1.17, "its_most_changed_bonds_free_and_adsorbed_ang": {"C–F": [[1.305, 1.293], [1.305, 1.294]]}, "largest_move_in_the_slab_but_for_H_ang": {"O": 0.16}, "shortest_distance_to_its_periodic_images_ang": 11.75}, "parts_of_the_energy_eV": {"straining_the_slab": 0.05, "straining_the_adsorbate": 0.01, "joining_the_two_in_those_shapes": -0.47}, "rVV10's_term_within_the_whole_eV": -0.1, "bader_charges_e": {"net_on_the_adsorbate's_atoms": 0.04}, "dipole_of_the_free_adsorbate_debye": 0.68, "shift_of_the_vacuum_level_on_adsorption_eV": -0.23, "vibrations": {"about": "Harmonic and unscaled. The slab is fixed. Modes against the surface are rough, and those under 100 cm⁻¹ aren't listed.", "free_per_cm": [1214, 1086, 669], "adsorbed_per_cm": [1262, 1154, 674, 227], "change_of_zero_point_energy_on_adsorption_eV": 0.04}, "structure": {"about": "In Å, from the slab's nearest atom, with z along the outward normal.", "cell_ang": [[12.857, 0.0, 0.0], [-2.052, 12.692, 0.0], [0.0, 0.0, 25.0]], "adsorbate": ["C 1.69 -0.57 0.95", "F 1.91 -1.27 2.02", "F 2.81 0.01 0.66"], "nearest_atoms_of_the_slab": ["H 0.00 0.00 0.00", "O 3.01 -2.76 -0.51", "O -0.71 0.47 -0.48", "H 0.62 -3.01 -0.47", "O 2.04 -1.19 -2.29", "O 4.63 -1.07 -1.85", "Si 3.36 -2.06 -1.95", "H 3.34 -3.65 -0.35", "O -0.28 -3.13 -0.79", "O 0.90 2.13 -1.84"]}}, "orbital_levels_from_the_vacuum_eV": {"about": "A thin slab's edges differ from a thick crystal's, and may be those of either face. An empty level within 1.2 eV of the vacuum is left out.", "r²SCAN+rVV10": {"clean_slab_over_the_whole_zone": {"highest_filled": -8.31, "lowest_empty": -1.59}, "free_adsorbate": {"highest_filled": -7.59, "lowest_empty": -3.33}, "with_the_adsorbate_on_the_mesh": {"highest_filled": -7.98, "lowest_empty": -3.77, "shares_of_those_on_the_adsorbate": [0.07, 0.93]}}, "HSE06": {"clean_slab_over_the_whole_zone": {"highest_filled": -9.17, "lowest_empty": -1.4}, "free_adsorbate": {"highest_filled": -8.5, "lowest_empty": -2.8}, "with_the_adsorbate_on_the_mesh": {"highest_filled": -8.9, "lowest_empty": -3.2, "shares_of_those_on_the_adsorbate": [0.13, 0.93]}}}, "runs_below": "They are those on the slab with its adsorbate, and any that ran out of memory. The references' had like inputs, and are left out with their warnings. The first steps were stopped after six on purpose, which the DFT code can call a failure.", "run_times": ["search for poses with the learned potential PET-MAD-S 1.6.0 and D3 (115 atoms): 770 s on 16 vCPUs (AMD EPYC).", "r²SCAN+rVV10 first steps from several poses in the DFT code, 4 runs (115 atoms): 181 to 411 s each on 8 vCPUs (AMD EPYC).", "r²SCAN+rVV10 relaxation, 5 runs (115 atoms): 35 to 134 s each on 8 vCPUs (AMD EPYC).", "relaxations with a learned potential, and not DFT (115 atoms): 10 s on one shared H100.", "r²SCAN+rVV10 forces at displaced structures, for vibrations, in the DFT code (115 atoms): 601 s on 8 vCPUs (AMD EPYC).", "r²SCAN+rVV10 single point, 3 runs (115 atoms): 111 to 247 s each on 8 vCPUs (AMD EPYC).", "rev-vdW-DF2 and RPBE single points, 2 runs (115 atoms): 45 to 55 s each on 8 vCPUs (AMD EPYC).", "HSE06 single point, 2 runs (115 atoms): 15 to 18 s each on one H200.", "ωB97M-V single point, 2 runs (115 atoms): 18 to 26 s each on one H200."]}